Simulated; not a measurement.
{"formula": "La7Co2In2", "space_group": "Cmmm", "property": "optical response and colour of a metal", "method": {"name": "r²SCAN", "program": "dft", "known_error": "In our tests on 21 metals, its reflectance near 633 nm missed the measured one by 4 percentage points in the median, but by 19 to 28 in copper, TiN and AuAl₂, and in an earlier test by 38 in VN."}, "notes": ["The spectrum is that of independent particles, without local fields or spin–orbit coupling. The free electrons' damping isn't calculated, but taken as 0.1 eV. The transitions between bands are smeared by 0.1 eV, and their lifetimes, which would smooth peaks and dips, are left out.", "A reflectance is a flat surface's at normal incidence, and the colour is that of its mirror reflection in daylight. They and ε are means over polarisations. The film is free-standing and has that mean ε, and the sunlight is AM1.5G. The sphere is far smaller than the wavelength, and a value for a range is a mean over photon energy.", "r²SCAN misplaces the f levels of La, so the transitions from or to them are unreliable.", "The lowest plasmon is taken as the first energy at which ε₁ rises through zero with an ε₂ under 2, or under 5 if that zero is sharp. The strongest peak of energy loss can lie far higher. Over 8 eV ε₁ often grazes zero, so the plasmon can be many eV wide, and another zero could have counted. Its energy hasn't been tested against measurement.", "The remaining notes are on the crystal's structure and ground state.", "r²SCAN puts the magnetic metals Cr, Fe and Co too low in energy beside many of their compounds, so one that has been made can seem unstable, most of all where that element is among its competing phases."], "values": {"unscreened_plasma_energy_of_free_electrons_eV": 2.36, "least_unscreened_plasma_energy_over_polarisations_eV": 2.09, "polarisation_of_plasmon_and_onset": "along a", "lowest_plasmon_eV": 10.8, "interband_onset_eV": null, "reflectance_percent": {"450 nm": 52, "550 nm": 53, "633 nm": 54, "650 nm": 55}, "permittivity_at_633_nm": {"ε1": -0.84, "ε2": 20}, "interband_ε2": {"0.5 eV": 60, "0.75 eV": 33, "1 eV": 30, "1.25 eV": 25, "1.5 eV": 23, "2 eV": 19, "3 eV": 13, "5 eV": 6.1}, "plasmonic_quality_−ε1/ε2_at_633_nm": 0.04, "colour_CIELAB": {"L*": 78, "a*": 0, "b*": 1, "C*": 1}, "sunlight_absorbed_by_an_opaque_piece_percent": 44, "daylight_through_a_10_nm_film_percent": 24, "width_of_hyperbolic_range_eV": 0.0, "absorption_of_a_small_sphere_in_water_um2_per_um3": {"400 to 700 nm": 16, "700 to 1350 nm": 5.5}, "mean_interband_ε2_from_800_to_2500_nm": 32}, "structure": {"cell": {"a": 8.168, "b": 11.691, "c": 7.202}, "sites": [["La", "2a", 0, 0, 0], ["La", "4l", 0, 0.5, 0.2261], ["La", "8m", 0.25, 0.25, 0.2401], ["Co", "4i", 0, 0.2846, 0], ["In", "4h", 0.1716, 0, 0.5]], "relaxed_in": "r²SCAN", "starting_structure": "a calculated one from the Alexandria database"}, "ground_state": {"method": "r²SCAN", "program": "dft", "energy_above_hull_meV_per_atom": 119, "magnetic_order": "none"}, "notes_on_the_results": {"notes": ["The free electrons' plasma energy is 2.36 eV (2.7 along a, 2.2 along b and 2.1 along c). The plasmon is given for light polarised along a, where the crystal conducts best. That polarisation's ε₁ first rises through zero at 0.85 eV, but with an ε₂ of 35 that is too damped to count as a plasmon. The lowest zero that is sharp, or has little loss, is the plasmon at 10.80 eV.", "For light polarised along a, the ε₂ of the transitions between bands is already over 1 at 0.3 eV, the lowest energy that is looked at, so no onset is given. A clear window, in which it stays under 1 just above the plasmon, is looked for only where the plasmon lies under 5 eV.", "At 633 nm, by axis, ε is −2.6 + 20i along a, −1.1 + 19i along b and 1.2 + 19i along c. Depending on the polarisation, it reflects 56% along a, 54% along b and 52% along c, a contrast of 5 points by the unrounded values.", "The absorption of a small sphere of it in water has no strong, clear peak between 0.5 and 5 eV, but rises to 87 μm² per μm³ by 5 eV. The sphere's plasmon needs ε₁ near −3.5 and a small ε₂.", "From 1.37 eV to 2.68 eV, ε₁ is negative for one polarisation and positive for another, and that is the widest of several such stretches. But to count as hyperbolic it has to be larger in size than ε₂ in both, and no such range is 0.05 eV wide. Within that stretch it comes nearest at 2.36 eV, where ε is −4.1 + 17i along a, −2.9 + 19i along b and 2.6 + 17i along c."]}, "run_times": {"this_property": ["r²SCAN single point with independent-particle optics (11 atoms, 180 k-points, 45-point k-mesh for the optics, 257 bands, k·p interpolation between the k-points): 6.3 min on 4 vCPUs (Intel Xeon)."]}}